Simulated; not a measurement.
{"formula": "Rh3CuZn4", "space_group": "I4/mmm", "property": "relaxed structure and formation energy", "method": {"name": "r²SCAN", "program": "dft", "known_error": "On alloys and other crystals with few anions or none in our tests, it missed measured formation enthalpies by 0.05 eV per atom and volumes by 1.5% on average. Its competing phases and elements may have used any of our builds. Put on one zero, their energies agreed within 0.13 meV per atom in nine of ten, but about one magnetic run in fifty ended in another state."}, "notes": ["A learned potential took the relaxation's first steps, and DFT finished it. No distortion of lower symmetry was looked for, except any that an order of spins or orbitals brings, so the crystal may be unstable against one.", "The hull is built from a list of measured and predicted phases of these elements, in the same method. Most of those were relaxed by a learned potential and then loosely by DFT, which in a few left the potential's cell as it was.", "In our tests the cohesive energies of 22 transition metals missed by 0.4 eV per atom on average, and a compound carries its elements' errors in proportion.", "The states at the Fermi level are averaged over about 0.1 eV.", "A label such as Rh1 counts that element's sites, in the structure's order.", "The formation energy is relative to fcc Rh, fcc Cu and hcp Zn.", "Our list of phases has no other structure of this formula, so none was compared."], "values": {"formation_energy_eV_per_atom": -0.413, "energy_above_hull_meV_per_atom": 0, "cohesive_energy_eV_per_atom": 3.68, "band_gap_eV": 0.0, "states_at_fermi_level_per_eV_per_atom": 0.25, "unenhanced_sommerfeld_coefficient_mJ_per_K2_per_mol_of_atoms": 0.6, "density_g_per_cm3": 10.05, "volume_Å3_per_atom": 13.09, "magnetic_order": "none", "dimensions_of_bonding": 3, "is_polar": false, "nearest_neighbours_Å": {"Rh–Zn": 2.56, "Cu–Zn": 2.57}, "neighbours": {"Rh1": "8 Zn at 2.57 Å, 4 Cu at 2.97 Å and 2 Rh at 2.98 Å", "Rh2": "8 Zn (4 at 2.56 and 4 at 2.58 Å), 1 Cu at 2.94 Å and 5 Rh (4 at 2.97 and 1 at 2.98 Å)", "Cu": "8 Zn at 2.57 Å and 6 Rh (2 at 2.94 and 4 at 2.97 Å)", "Zn": "6 Rh (2 at 2.56, 2 at 2.57 and 2 at 2.58 Å), 2 Cu at 2.57 Å and 6 Zn (1 at 2.95 and 5 at 2.97 Å)"}, "lowest_mixture_of_other_formulas": [{"formula": "Rh2CuZn3", "space_group": "Cmmm", "share_of_atoms": 0.5, "formation_energy_eV_per_atom": -0.398, "structure_is_from": "Alexandria"}, {"formula": "Rh5CuZn6", "space_group": "Immm", "share_of_atoms": 0.5, "formation_energy_eV_per_atom": -0.425, "structure_is_from": "Alexandria"}], "energy_above_that_mixture_meV_per_atom": -2}, "structure": {"cell": {"a": 4.206, "c": 11.84}, "sites": [["Rh", "2a", 0, 0, 0], ["Rh", "4e", 0, 0, 0.2516], ["Cu", "2b", 0, 0, 0.5], ["Zn", "8g", 0, 0.5, 0.1254]], "relaxed_in": "r²SCAN", "before_relaxation": {"source": "a calculated one from the Alexandria database", "space_group": "I4/mmm", "cell": {"a": 4.26, "c": 12.05}, "sites": [["Rh", "2a", 0, 0, 0], ["Rh", "4e", 0, 0, 0.2511], ["Cu", "2b", 0, 0, 0.5], ["Zn", "8g", 0, 0.5, 0.1252]]}}, "notes_on_the_results": {"notes": ["The relaxed crystal is itself among the listed phases, one from Alexandria.", "No lower state came from starting with parallel spins.", "Its electrons could fill whole bands, but these overlap the next by at least 1.93 eV."]}, "run_times": {"relaxation_and_ground_state": ["The learned potential PET-MAD, first guess at the structure, which DFT may not use (8 atoms): 12 s on 4 vCPUs (AMD EPYC).", "r²SCAN single point, 5 runs (8 atoms): from 7 s (288 k-points, light settings) to 12 s (864 k-points) on 4 vCPUs (AMD EPYC), summing to 46 s.", "r²SCAN relaxation (8 atoms, 400 k-points, 5 steps): 12 s on 4 vCPUs (AMD EPYC).", "r²SCAN single point with band energies (8 atoms, 400 k-points, bands at 184 k-points): 22 s on 4 vCPUs (AMD EPYC).", "Together these used 6.1 vCPU-minutes."]}}